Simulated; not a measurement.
{"formula": "Tl3Ce2NpS6", "space_group": "C2/m", "property": "effective masses", "method": {"name": "r²SCAN+rVV10 without spin–orbit coupling or phonons, as the bare bands' conductivity masses, averaged over each edge's carriers at 300 K", "program": "The DFT code and BoltzTraP2 26.3.1"}, "notes": ["A carrier's mass is the harmonic mean over directions.", "The distance to the next band is the least at one k-point, among the states within 0.1 eV of the edge.", "A density-of-states mass is that of one band with both spins which would hold as many carriers.", "The moments are held in their order, which a real crystal may have lost at 300 K. Another order, even of nearly the same energy, can halve or double a heavy mass.", "Values are capped at 50 mₑ. A heavier mass is only rough, and the interpolation's noise can make it far too light.", "In reality an actinide's 5f bands are much changed by spin–orbit coupling and by correlation, which are left out, so the figures for any edge that is made of them are only a rough guide.", "Coordinates of k are in the reciprocal axes of the conventional cell.", "The remaining notes are on the crystal's structure and ground state.", "r²SCAN leaves the 4f electron of trivalent Ce at the Fermi level, which can make an insulator a metal. A partly filled 4f shell has several states in r²SCAN, and a calculation can end in one that is up to 0.1 eV per atom above the lowest.", "A partly filled 5f shell has several states in r²SCAN, and a calculation can end in one that is up to 0.1 eV per atom above the lowest, with another gap and another ranking of the magnetic orders.", "The ground state's moments on neptunium are the spins alone, without the orbital moments that spin–orbit coupling brings. The real moments on neptunium, and their order, may be quite different, or they may vanish.", "r²SCAN puts the filled 5f levels of neptunium too high and the empty ones too low, so the real gap may be much wider than r²SCAN's.", "With spin–orbit coupling a gap in r²SCAN+rVV10 is usually too narrow, so it needn't be nearer the real one than the gap without.", "r²SCAN+rVV10 can choose the wrong magnetic order, or give one to a crystal that really has none."], "caution": "Some of these results are doubtful; see the notes after them.", "structure": {"cell": {"a": 7.224, "b": 12.511, "c": 7.762, "beta": 108.07}, "sites": [["Tl", "2a", 0, 0, 0], ["Tl", "4g", 0, 0.3327, 0], ["Ce", "4h", 0, 0.1666, 0.5], ["Np", "2d", 0, 0.5, 0.5], ["S", "4i", 0.2402, 0, 0.7062], ["S", "8j", 0.2325, 0.3357, 0.7046]], "relaxed_in": "r²SCAN+rVV10", "starting_structure": "a calculated one from the Alexandria database"}, "values": {"electron_mass_mₑ": 8.7, "electron_masses_by_direction_mₑ": {"at 13° from [101]": 7.1, "at 9° from [10−1]": 9.3, "along b": 10}, "electron_density_of_states_mass_mₑ": 8.2, "effective_density_of_conduction_states_at_300_K_per_cm3": 5.9e+20, "conduction_bottom_at": "near k = (0.53, 0, −0.45)", "distance_to_the_next_conduction_band_of_its_spin_eV": 0.0, "distance_to_the_conduction_bottom_of_the_other_spin_eV": 0.29, "hole_mass_mₑ": "over 50", "hole_masses_by_direction_mₑ": {"along b": "over 50", "along a": "over 50", "normal to the ab plane": "over 50"}, "hole_density_of_states_mass_mₑ": 16, "effective_density_of_valence_states_at_300_K_per_cm3": 1.6e+21, "valence_top_at": "zone-boundary point k = (0, 0, 0.5)", "distance_to_the_next_valence_band_of_its_spin_eV": 0.0, "distance_to_the_valence_top_of_the_other_spin_eV": 1.23}, "ground_state": {"method": "r²SCAN+rVV10", "program": "dft", "energy_above_hull_meV_per_atom": 2, "magnetic_order": "ferromagnetic", "kind_of_order_is_decided_in_this_method": false}, "notes_on_the_results": {"notes": ["Holes, whose edge lies at the zone-boundary point k = (0, 0, 0.5): 51 mₑ along b, 51 along a and 960 normal to the ab plane, with a harmonic mean of 74. Their density-of-states mass, that of one band with both spins which would hold as many carriers as all their valleys do, is 16.3 mₑ. At the edge's own wavevector, the next band of its spin lies 0.09 eV lower. Among the states within 0.1 eV of the edge, that vertical distance falls to zero. The other spin's edge lies about 1.23 eV lower.", "HSE06 puts the conduction bottom at zone-boundary point k = (0.5, 0.5, −0.5), so the electrons' masses may differ from these.", "The gap of these bands, 0.80 eV, is well under HSE06's, 2.36, so their edges may be other states than the real ones, or have other shapes.", "The conduction band may be cerium's 4f, which r²SCAN misplaces.", "The remaining notes are on the crystal's structure and ground state.", "The magnetic order is undecided, since the lowest states are too close to rank with confidence."], "on_the_method": {"known_error": "We have no test on magnets or on bands as narrow as its electrons' and holes', whose masses depend strongly on the functional, and whose real carriers often hop as small polarons."}}, "run_times": {"this_property": ["r²SCAN+rVV10 single point with band energies, 6 runs (12 atoms, 120 k-points, spin-polarised): from 57 s (bands at 2 k-points) to 1.9 min (bands at 272 k-points) on 16 vCPUs, summing to 8.9 min.", "BoltzTraP2, band interpolation and Boltzmann transport (12 atoms, 14 bands, 582 irreducible k-points): 10 s on 4 vCPUs (AMD EPYC).", "Together these used 2.4 vCPU-hours."]}}